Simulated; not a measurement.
{"formula": "Mg2Ir5GeB2", "space_group": "P4/mbm", "property": "Mössbauer parameters", "of": {"nucleus": "193Ir"}, "method": {"name": "r²SCAN", "program": "dft", "known_error": "These runs use's own PAW data, which differ from the ground state's."}, "notes": ["Spin–orbit coupling is left out, which can move the gradients at and beside Ir. In our tests it moved some heavy elements' by next to nothing, and Bi's in Bi₂Se₃ by over half."], "caution": "Some of these results are doubtful; see the notes after them.", "structure": {"cell": {"a": 9.407, "c": 2.92}, "sites": [["Mg", "4g", 0.175, 0.675, 0], ["Ir", "2c", 0, 0.5, 0.5], ["Ir", "8j", 0.0727, 0.213, 0.5], ["Ge", "2a", 0, 0, 0], ["B", "4g", 0.375, 0.875, 0]], "relaxed_in": "r²SCAN", "starting_structure": "a calculated one from the Materials Project"}, "values": {"sites": {"Ir1": {"isomer_shift_mm_per_s": -0.19, "quadrupole_splitting_mm_per_s": -1.39, "Vzz_1e21_V_per_m2": -8.97, "asymmetry": 0.17, "Vzz_axis": "at right angles to c"}, "Ir2": {"isomer_shift_mm_per_s": -0.68, "quadrupole_splitting_mm_per_s": -0.53, "Vzz_1e21_V_per_m2": -3.43, "asymmetry": 0.03, "Vzz_axis": "at right angles to c"}}, "mean_isomer_shift_mm_per_s": -0.58}, "ground_state": {"method": "r²SCAN", "program": "dft", "energy_above_hull_meV_per_atom": 0, "magnetic_order": "none"}, "notes_on_the_results": {"notes": ["The parameters are for atoms at rest. Velocities are for the γ ray of 73 keV. The splitting has the sign of eQVzz, for the ground level's tabulated quadrupole moment Q of +751 mb (Stone, IAEA, INDC(NDS)-0833, 2021). A site's number counts its element's sites in the structure's order.", "At Ir1, a coarser mesh of k-points changes the quadrupole splitting by 0.10 mm/s.", "At Ir2, a coarser mesh of k-points changes the quadrupole splitting by 0.06 mm/s.", "By Löwdin's projections in the DFT code, Ir1's d orbitals hold 8.06 electrons, and dxy + dx²−y² − (dxz + dyz)/2 − dz² is +0.29, with z along the axis of Vzz; Ir2's d orbitals hold 8.14 electrons, and dxy + dx²−y² − (dxz + dyz)/2 − dz² is −0.01, with z along the axis of Vzz. These counts move charge from anions to cations, so they compare only between sites with like neighbours, and to about 0.03 electron. A positive imbalance makes Vzz more positive, but uneven p orbitals, which aren't counted, often outweigh it.", "The isomer shift is against Ir metal, from the density at the nucleus by a straight line that is fitted to the measured shifts of 7 sites. So few sites make the known error itself unsure, and five of them are complex ions, which we calculated in salts of our own choice."]}, "run_times": {"this_property": ["r²SCAN single point with electric field gradients (20 atoms, 700 k-points): 2.8 min on 4 vCPUs (Intel Xeon).", "r²SCAN single point with electric field gradients on a coarser k-mesh as a check (20 atoms, 352 k-points): 26 s on 4 vCPUs (Intel Xeon).", "r²SCAN single point (20 atoms, 352 k-points): 14 s on 16 vCPUs (AMD EPYC).", "Together these used 17 vCPU-minutes."]}}